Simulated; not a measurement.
{"reaction": "AsH2(OtBu) → AsH2(OH) + Me2C=CH2", "what": "Loss of an alkene from OtBu in (tert-butoxy)arsine, in the gas", "ligands": {"OtBu": "tert-butoxo", "OH": "hydroxo"}, "about": "Each species is calculated as one uncharged molecule in vacuum, in its lowest form found, whatever its form in a real solid, liquid or vapour. Molecules are chosen to fill series, and some have never been made.", "series": ["Loss of an alkene from OtBu in MH2(OtBu), in the gas", "Loss of an alkene from X in AsH2X, in the gas"], "method": {"program": "The DFT code, in Gaussian basis sets, with all electrons and scalar relativity (X2C).", "structures": "Shapes, conformers and spins were searched with the learned potential OrbMol-v2. The lowest few of each spin were then relaxed in PBE0-D3(BJ), which also gave the harmonic vibrations. That used x2c-TZVPPall on C and H, and the energies' basis on other atoms.", "energies": "Single points on those structures, each with a search for lower electronic states, in x2c-TZVPPall (quadruple zeta from K on) with added diffuse functions, and with no counterpoise correction. Open shells are unrestricted, and so is a singlet where that lowers it. Each species has the spin that is lowest in ωB97M-V, which is the main method. ωB97M(2) is a double hybrid.", "CCSD(T)": "On restricted Hartree–Fock orbitals, in x2c-TZVPPall, plus MP2's change on going to x2c-QZVPPall with added diffuse functions. Hf to Hg instead have cc-pwCVTZ-PP and cc-pwCVQZ-PP, with core potentials. The valence is correlated, with any shells just under it, and the rest is frozen. It isn't extrapolated to a complete basis.", "thermal_terms": "An ideal gas at 1 bar, of rigid rotors with PBE0-D3(BJ)'s unscaled harmonic vibrations. The entropy of modes under about 100 cm⁻¹ is damped by Grimme's formula. Only one conformer counts, so entropies and free energies of floppy molecules are rough. All the methods share these terms, and the spin–orbit shift.", "charges_and_bond_orders": "Intrinsic charges and spin populations come from the DFT code's own form of intrinsic atomic orbitals, and bond orders are Wiberg–Mayer indices in similar orbitals.", "spin_orbit_coupling": "Only degenerate radicals' first-order lowering is counted, from their PBE0 orbitals, or for a free atom from the DFT code's built-in PBE atom."}, "check_against_measurements": "This kind of step is unchecked, as the check had no such case. On 16 measured enthalpies of reductive elimination (of H2, CH4, SiH4 or a halogen, mostly from groups 13 and 14), ωB97M-V is off by a mean of 11 kJ/mol (3.7%), and passes the marks that were set beforehand.", "check_of_the_search": "Of 139 random reactions that were searched again, with 2.5 times the effort and other random starts, 0 of 263 species and 2 of 32 saddles came out over 4 kJ/mol lower. The largest fall in a barrier was 41 kJ/mol (13%). The reaction enthalpies moved by a mean of 0.1 kJ/mol (0.04%). That leaves out 1 whose repeat hadn't ended.", "products_less_reactants": {"enthalpy_at_298_K_kJ_per_mol": {"ωB97M-V": 62.8, "PBE0-D3(BJ)": 67.5, "r²SCAN-D4": 65.1, "ωB97M(2)": 66.5, "CCSD(T)": 63.4}, "agreement": "The 5 values agree on its sign. They span 5 kJ/mol, or 7% of ωB97M-V's.", "its_parts_kJ_per_mol": {"ωB97M-V electronic energy": 71.5, "spin–orbit shift": 0.0, "PBE0-D3(BJ) zero-point energy": -11.6, "heating to 298 K": 3.0}, "PBE0-D3(BJ)_entropy_at_298_K_J_per_mol_K": 171, "ωB97M-V_Gibbs_energy_at_1_bar_kJ_per_mol": {"298 K": 12, "500 K": -23, "700 K": -58}, "D3(BJ)_dispersion's_part_of_PBE0's_value_kJ_per_mol": 13.8}, "barrier": {"path": "One step, in the reactant's spin, in which a hydrogen moves from the alkyl group's second carbon to the ligand's donor atom, whose bond to that group breaks. No other mechanism was searched, and one may be faster.", "search": "It's the lowest found in 24 tries with the learned potential OrbMol-v2, refined in PBE0-D3(BJ). Only the potential's own saddle, which lies close by, was followed downhill to both sides.", "check_against_measurements": "This kind of step is unchecked, as the check had no such case. A check on 9 measured activation energies (of β-hydride elimination from alkyls of B, Al and Ga, and of the decay of SiH4, Si2H6 and GeH4) missed its marks, as only 5 gave a saddle in PBE0. With ωB97M-V added for such saddles, 9 of the same cases give one, and ωB97M-V is off by a mean of 10 kJ/mol (6.3%), and most on Si2H6, whose saddle lies under its products. Its changes between like molecules are 83% off, and too few are clear for a verdict.", "from_the_separate_reactants_to_the_saddle_without_tunnelling": {"enthalpy_at_298_K_kJ_per_mol": {"ωB97M-V": 233.3, "PBE0-D3(BJ)": 220.5, "r²SCAN-D4": 202.1, "ωB97M(2)": 233.8, "CCSD(T)": 238.2}, "agreement": "The 5 values agree on its sign. They span 36 kJ/mol, or 15% of ωB97M-V's.", "its_parts_kJ_per_mol": {"ωB97M-V electronic energy": 253.4, "spin–orbit shift": 0.0, "PBE0-D3(BJ) zero-point energy": -21.8, "heating to 298 K": 1.7}, "PBE0-D3(BJ)_entropy_at_298_K_J_per_mol_K": 18, "ωB97M-V_Gibbs_energy_at_1_bar_kJ_per_mol": {"298 K": 228, "500 K": 225, "700 K": 222}, "D3(BJ)_dispersion's_part_of_PBE0's_value_kJ_per_mol": 1.8}, "saddle_in_PBE0-D3(BJ)": {"imaginary_wavenumber_cm⁻¹": 1464, "breaking": [{"bond": "C–H", "length_Å": 1.299, "order": 0.47}, {"bond": "O–C", "length_Å": 2.103, "order": 0.31}], "forming": [{"bond": "O–H", "length_Å": 1.327, "order": 0.33}], "moving_hydrogen's_intrinsic_charge_e": 0.33, "centre's_intrinsic_charge_e": 0.47, "atoms_Å": "As 0.000 0.000 0.000; H 0.821 1.056 -0.756; H 1.266 -0.497 0.722; C -0.311 -3.326 -2.450; C 0.927 -2.655 -2.431; C 1.323 -1.767 -3.553; C 1.975 -3.036 -1.453; O -0.078 -1.222 -1.265; H -0.668 -2.329 -1.698; H -0.894 -3.291 -3.364; H -0.405 -4.230 -1.857; H 0.451 -1.355 -4.056; H 1.966 -0.956 -3.216; H 1.885 -2.368 -4.279; H 2.645 -3.758 -1.934; H 2.571 -2.177 -1.147; H 1.543 -3.509 -0.572"}}, "rates": {"method": "Transition-state theory for this one path, with no tunnelling or recrossing. It's capped where the step or its reverse would outrun the collisions of hard spheres 5 Å across. It's the forward rate alone, in the high-pressure limit, so a small molecule at a reactor's pressure can be far slower, and a surface far faster. The rates aren't checked against measurements, and an error of 10 kJ/mol changes one 8-fold at 300 °C. The methods share their entropies, whose error can be tenfold too, and isn't in the spread.", "200 °C": {"log10_of_the_rate_per_s": {"ωB97M-V": -11.9, "PBE0-D3(BJ)": -10.5, "r²SCAN-D4": -8.5, "ωB97M(2)": -12.0, "CCSD(T)": -12.4}, "spread_across_methods_in_powers_of_ten": 4.0, "in_ωB97M-V": {"set_by": "the saddle", "ΔH_kJ_per_mol": 234, "log10_of_the_prefactor_of_exp(−ΔH/RT)_per_s": 13.9}}, "300 °C": {"log10_of_the_rate_per_s": {"ωB97M-V": -7.4, "PBE0-D3(BJ)": -6.2, "r²SCAN-D4": -4.5, "ωB97M(2)": -7.4, "CCSD(T)": -7.8}, "spread_across_methods_in_powers_of_ten": 3.3, "in_ωB97M-V": {"set_by": "the saddle", "ΔH_kJ_per_mol": 234, "log10_of_the_prefactor_of_exp(−ΔH/RT)_per_s": 14.0}}, "400 °C": {"log10_of_the_rate_per_s": {"ωB97M-V": -4.1, "PBE0-D3(BJ)": -3.1, "r²SCAN-D4": -1.7, "ωB97M(2)": -4.2, "CCSD(T)": -4.5}, "spread_across_methods_in_powers_of_ten": 2.8, "in_ωB97M-V": {"set_by": "the saddle", "ΔH_kJ_per_mol": 234, "log10_of_the_prefactor_of_exp(−ΔH/RT)_per_s": 14.0}}}, "species": [{"species": "AsH2(OtBu)", "name": "(tert-butoxy)arsine", "formula": "C4H11AsO", "spin": "singlet", "starts_relaxed": {"by the learned potential": 32, "by DFT, until clearly higher": 3}, "in_PBE0-D3(BJ)": {"bonds_to_the_centre": [{"ligand": "H", "count": 2, "distances_Å": {"As–H": 1.532}, "bond_order": 0.95, "relaxed_force_constant_N_per_m": 262, "ligand's_intrinsic_charge_e": -0.06}, {"ligand": "OtBu", "count": 1, "distances_Å": {"As–O": 1.782}, "bond_order": 0.85, "relaxed_force_constant_N_per_m": 347, "ligand's_intrinsic_charge_e": -0.39}], "angles_degrees": {"H–As–H": [90], "H–As–O": [100]}, "centre's_charge_e": {"intrinsic": 0.51, "Bader": 1.18}, "dipole_moment_D": 1.41, "highest_filled_level_eV": -7.56, "orbital_gap_eV": 7.15, "zero_point_energy_kJ_per_mol": 371.3, "entropy_at_298_K_J_per_mol_K": 382, "strongest_harmonic_infrared_bands_[cm⁻¹,km/mol]": [[956, 130], [1212, 110], [2126, 116], [2136, 143], [3138, 84]], "atoms_Å": "As 0.000 0.000 0.000; H -0.347 -1.313 0.710; H 1.376 -0.559 -0.376; C -1.630 -1.049 -3.584; C -0.998 -1.471 -2.268; C 0.350 -2.124 -2.517; C -1.927 -2.410 -1.514; O -0.858 -0.236 -1.544; H -1.819 -1.918 -4.217; H -2.576 -0.539 -3.399; H -0.970 -0.365 -4.117; H 0.808 -2.468 -1.588; H 1.031 -1.423 -3.002; H 0.229 -2.991 -3.168; H -1.499 -2.704 -0.554; H -2.887 -1.926 -1.333; H -2.100 -3.319 -2.092"}}, {"species": "AsH2(OH)", "name": "hydroxyarsine", "formula": "H3AsO", "spin": "singlet", "starts_relaxed": {"by the learned potential": 24, "by DFT, until clearly higher": 4}, "in_PBE0-D3(BJ)": {"bonds_to_the_centre": [{"ligand": "H", "count": 2, "distances_Å": {"As–H": 1.532}, "bond_order": 0.96, "relaxed_force_constant_N_per_m": 265, "ligand's_intrinsic_charge_e": -0.05}, {"ligand": "OH", "count": 1, "distances_Å": {"As–O": 1.796}, "bond_order": 0.85, "relaxed_force_constant_N_per_m": 347, "ligand's_intrinsic_charge_e": -0.41}], "angles_degrees": {"H–As–H": [90], "H–As–O": [99]}, "centre's_charge_e": {"intrinsic": 0.51, "Bader": 1.19}, "dipole_moment_D": 1.63, "highest_filled_level_eV": -7.93, "orbital_gap_eV": 7.05, "zero_point_energy_kJ_per_mol": 76.5, "entropy_at_298_K_J_per_mol_K": 263, "strongest_harmonic_infrared_bands_[cm⁻¹,km/mol]": [[318, 90], [661, 109], [2129, 145], [2137, 164], [3897, 69]], "atoms_Å": "As 0.000 0.000 0.000; H 1.164 -0.308 0.947; H 0.456 1.458 -0.107; O 0.722 -0.620 -1.522; H 1.626 -0.321 -1.636"}}, {"species": "Me2C=CH2", "name": "isobutene", "formula": "C4H8", "smiles": "C=C(C)C", "spin": "singlet"}], "run_times": ["search over shapes, conformers and spins, with the learned potential OrbMol-v2, 3 runs (5 to 17 atoms): 18 to 120 s each on 4 vCPUs (AMD EPYC, Intel Xeon).", "PBE0-D3(BJ) relaxations and vibrations, in the DFT code (17 atoms): 175 s on 8 vCPUs (AMD EPYC).", "single points in four functionals, with PBE0's charges and bond orders, in the DFT code, 2 runs (17 atoms): 88 to 121 s each on 8 vCPUs (AMD EPYC).", "PBE0-D3(BJ) relaxations and vibrations, in the DFT code, 2 runs (5 to 12 atoms): 16 to 62 s each on 4 vCPUs (AMD EPYC).", "single points in four functionals, with PBE0's charges and bond orders, in the DFT code, 2 runs (5 to 12 atoms): 36 to 53 s each on 4 vCPUs (AMD EPYC).", "CCSD(T) in a triple-zeta basis, and MP2 in a quadruple-zeta one, in the DFT code, 2 runs (17 atoms): 193 to 244 s each on 16 vCPUs (AMD EPYC, Intel Xeon).", "CCSD(T) in a triple-zeta basis, and MP2 in a quadruple-zeta one, in the DFT code (5 atoms): 6 s on 4 vCPUs (AMD EPYC).", "CCSD(T) in a triple-zeta basis, and MP2 in a quadruple-zeta one, in the DFT code (12 atoms): 16 s on 8 vCPUs (AMD EPYC).", "search for the saddle point, with the learned potential OrbMol-v2 (17 atoms): 222 s on 4 vCPUs (AMD EPYC).", "PBE0-D3(BJ) saddle search and vibrations, in the DFT code (17 atoms): 110 s on 8 vCPUs (AMD EPYC)."]}